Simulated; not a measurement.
{"formula": "LaSnSi", "space_group": "Cmcm", "property": "Bader charges", "method": {"name": "r²SCAN, with Bader's analysis of the density", "program": "our DFT code", "known_error": "In our tests on over 100 crystals, our DFT code's and VASP's mean charges of an element differed by 0.01 e in the median, and by about 0.3 e at most, in perchlorates, where our DFT code's match a calculation with all the electrons."}, "notes": ["A Bader charge is not an oxidation state: in a salt it's usually smaller, and in an alloy it also counts how the atoms share the space.", "Our own script averages the atoms' charges, and gives any maximum of the density on a bond between two like atoms of a non-metal or metalloid to those atoms.", "Electrons between the atoms, as in an electride, count as an atom's unless the density has a maximum there.", "The values leave out spin–orbit coupling."], "values": {"mean_charges_e": {"La": 1.43, "Sn": -0.49, "Si": -0.95}, "mean_basin_volumes_Å3": {"La": 23.9, "Sn": 31.4, "Si": 25.6}}, "structure": {"cell": {"a": 4.319, "b": 18.784, "c": 3.993}, "sites": [["La", "4c", 0, 0.0973, 0.25], ["Sn", "4c", 0, 0.7345, 0.25], ["Si", "4c", 0, 0.4641, 0.25]], "relaxed_in": "r²SCAN", "starting_structure": "a calculated one from the Alexandria database"}, "ground_state": {"method": "r²SCAN", "program": "our DFT code", "energy_above_hull_meV_per_atom": 67, "magnetic_order": "none"}, "run_times": {"this_property": ["Our DFT code, r²SCAN single point with Bader charges (6 atoms, 576 k-points): 24 s on 4 vCPUs (Intel Xeon)."]}}